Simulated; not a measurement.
{"formula": "Hf3SnO8", "space_group": "P2", "property": "phonon spectrum", "method": {"name": "harmonic phonons by finite displacements in r²SCAN", "program": "The DFT code for the forces and phonopy 4.13 for the interpolation, with our own scripts for the force constants and sums", "known_error": "In our tests of r²SCAN on insulators without moments, the highest optical frequency at Γ, without any longitudinal shift, was typically 1.3% from the measured one (91 crystals) and the entropy at 298 K 1.2% (62), with nine in ten within about 6 and 4%, but one soft polar mode was 30% too low."}, "notes": ["The force constants are from frozen waves at 12 distinct wavevectors, on a superlattice that is at least 11 Å across.", "The LO–TO splitting is from Born charges and ε∞ found by perturbation theory with r²SCAN.", "The sums over the modes are given whether or not the crystal survives to each temperature, and leave out anharmonicity and thermal expansion.", "An instability between the calculated wavevectors could be missed, as could a weak one to a uniform strain.", "The Debye temperature is that of a Debye spectrum with the same mean frequency, and can lie far from the usual one, which rests on the sound waves.", "The dispersion's lines are in the reciprocal axes of the conventional cell, and run from Γ up to the wave that doubles the primitive cell. A point with * is interpolated, which is least sure for the lowest branches, and can make a real mode imaginary. At ζ = 0 the longitudinal modes have their shift for that direction.", "Wavevectors q are in the reciprocal axes of the conventional cell.", "The values leave out spin–orbit coupling.", "The remaining notes are on the crystal's structure and ground state.", "The gap in r²SCAN is typically 20 to 30% too narrow, by our tests."], "values": {"has_imaginary_modes": false, "highest_frequency_cm-1": 774, "optical_frequencies_at_gamma_cm-1": [109, 112, 139, 150, 156, 174, 178, 192, 207, 226, 271, 275, 277, 301, 315, 330, 362, 383, 425, 426, 441, 453, 483, 501, 504, 534, 550, 600, 636, 644, 646, 684, 774], "frequencies_at_zone_boundary_cm-1": {"q = (1/2, 1/2, 0)": [62, 68, 112, 119, 123, 125, 166, 170, 186, 195, 212, 213, 234, 236, 273, 288, 296, 300, 376, 385, 422, 429, 448, 455, 461, 470, 473, 492, 559, 567, 619, 624, 650, 671, 759, 766], "q = (0, 1/2, 0)": [65, 70, 99, 103, 124, 134, 161, 164, 176, 192, 203, 224, 226, 253, 297, 298, 304, 305, 368, 378, 398, 419, 443, 452, 463, 481, 498, 536, 564, 594, 633, 637, 650, 656, 738, 757], "q = (1/2, 0, 1/2)": [74, 75, 78, 93, 137, 138, 150, 151, 213, 214, 223, 226, 235, 247, 254, 256, 313, 324, 325, 334, 423, 426, 447, 448, 477, 484, 502, 509, 538, 551, 561, 579, 702, 731, 738, 744], "q = (0, 0, 1/2)": [75, 77, 88, 90, 115, 123, 163, 171, 180, 185, 227, 239, 242, 245, 251, 270, 278, 291, 359, 364, 430, 431, 447, 451, 482, 482, 504, 514, 529, 558, 611, 614, 703, 703, 733, 751], "q = (0, 1/2, 1/2)": [88, 93, 102, 107, 147, 150, 151, 175, 188, 197, 211, 214, 237, 251, 252, 269, 336, 341, 346, 349, 426, 449, 452, 461, 469, 483, 484, 500, 560, 564, 583, 594, 704, 729, 733, 734], "q = (1/2, 0, 0)": [92, 98, 102, 104, 144, 145, 155, 177, 181, 181, 195, 199, 235, 237, 248, 267, 320, 330, 332, 340, 388, 406, 466, 478, 481, 499, 502, 512, 545, 553, 572, 585, 693, 716, 761, 766], "q = (1/2, 1/2, 1/2)": [94, 96, 97, 105, 107, 115, 121, 127, 218, 221, 224, 235, 246, 254, 265, 270, 330, 334, 338, 347, 438, 454, 458, 462, 478, 487, 495, 496, 523, 543, 557, 577, 700, 720, 734, 742]}, "dispersion_cm-1": {"(ζ, 0, 0)": {"ζ = 0": [0, 0, 0, 109, 112, 139, 151, 157, 174, 179, 192, 226, 262, 275, 277, 278, 302, 315, 330, 362, 383, 426, 441, 447, 459, 483, 501, 529, 550, 600, 636, 644, 646, 684, 750, 774], "ζ = 1/4*": [54, 57, 95, 109, 115, 149, 155, 158, 168, 183, 190, 216, 259, 262, 265, 279, 295, 320, 333, 361, 377, 418, 441, 465, 471, 489, 504, 530, 551, 576, 589, 610, 681, 704, 753, 772], "ζ = 1/2": [92, 98, 102, 104, 144, 145, 155, 177, 181, 181, 195, 199, 235, 237, 248, 267, 320, 330, 332, 340, 388, 406, 466, 478, 481, 499, 502, 512, 545, 553, 572, 585, 693, 716, 761, 766]}, "(0, ζ, 0)": {"ζ = 0": [0, 0, 0, 109, 112, 139, 150, 156, 175, 178, 192, 207, 229, 271, 275, 301, 315, 329, 348, 362, 383, 425, 430, 453, 483, 500, 504, 534, 550, 600, 636, 638, 646, 657, 717, 774], "ζ = 1/4*": [38, 48, 77, 110, 119, 127, 157, 166, 168, 190, 210, 215, 216, 264, 286, 298, 312, 318, 353, 374, 384, 431, 440, 443, 471, 492, 504, 534, 556, 598, 634, 638, 649, 656, 725, 768], "ζ = 1/2": [65, 70, 99, 103, 124, 134, 161, 164, 176, 192, 203, 224, 226, 253, 297, 298, 304, 305, 368, 378, 398, 419, 443, 452, 463, 481, 498, 536, 564, 594, 633, 637, 650, 656, 738, 757]}, "(0, 0, ζ)": {"ζ = 0": [0, 0, 0, 109, 113, 139, 150, 168, 174, 178, 192, 211, 226, 275, 277, 297, 301, 315, 330, 383, 424, 426, 441, 452, 461, 487, 501, 514, 550, 600, 635, 642, 644, 684, 721, 774], "ζ = 1/4*": [44, 52, 81, 112, 125, 130, 138, 143, 173, 191, 218, 222, 240, 262, 274, 281, 287, 297, 348, 370, 422, 436, 443, 456, 464, 485, 495, 520, 540, 587, 604, 627, 687, 702, 717, 766], "ζ = 1/2": [75, 77, 88, 90, 115, 123, 163, 171, 180, 185, 227, 239, 242, 245, 251, 270, 278, 291, 359, 364, 430, 431, 447, 451, 482, 482, 504, 514, 529, 558, 611, 614, 703, 703, 733, 751]}}, "density_of_states": {"bin_width_cm-1": 40, "percent_of_modes": [0, 4, 8, 8, 7, 8, 7, 6, 5, 3, 5, 9, 7, 4, 5, 2, 1, 4, 5, 1]}, "mean_frequency_cm-1": 361, "mean_frequency_by_element_cm-1": {"Hf": 160, "Sn": 213, "O": 455}, "debye_temperature_of_the_mean_frequency_K": 693, "widest_gap_cm-1": 0, "zero_point_energy_meV_per_atom": 67.2, "vibrational_free_energy_meV_per_atom": {"50 K": 67, "100 K": 65, "200 K": 56, "298 K": 40, "600 K": -46, "1000 K": -215}, "vibrational_entropy_J_per_K_mol_atoms": {"50 K": 1.3, "100 K": 4.8, "200 K": 12.6, "298 K": 19.4, "600 K": 34.3, "1000 K": 46.5}, "isochoric_heat_capacity_J_per_K_mol_atoms": {"50 K": 2.9, "100 K": 7.7, "200 K": 15.0, "298 K": 19.0, "600 K": 23.1, "1000 K": 24.2}, "isochoric_specific_heat_at_298_K_J_per_g_K": 0.291, "mean_on_site_force_constant_N_per_m": {"Hf": 366, "Sn": 404, "O": 222}, "rms_displacement_along_one_axis_at_298_K_Å": {"Hf": 0.059, "Sn": 0.056, "O": 0.074}, "rms_displacement_along_one_axis_at_0_K_Å": {"Hf": 0.028, "Sn": 0.029, "O": 0.053}, "rms_displacement_by_axis_at_298_K_Å": {"Hf": {"a": 0.058, "b": 0.061, "c": 0.058}, "Sn": {"a": 0.056, "b": 0.058, "c": 0.055}, "O": {"a": 0.075, "b": 0.075, "c": 0.073}}}, "structure": {"cell": {"a": 4.882, "b": 5.728, "c": 5.217, "beta": 90.51}, "sites": [["Hf", "1a", 0, 0, 0], ["Hf", "1b", 0, 0.6424, 0.5], ["Hf", "1c", 0.5, 0.4998, 0], ["Sn", "1d", 0.5, 0.1474, 0.5], ["O", "2e", 0.2208, 0.7115, 0.83], ["O", "2e", 0.231, 0.9239, 0.329], ["O", "2e", 0.2729, 0.4225, 0.3251], ["O", "2e", 0.2752, 0.2105, 0.8249]], "relaxed_in": "r²SCAN", "starting_structure": "a calculated one from the Materials Project"}, "ground_state": {"method": "r²SCAN", "program": "dft", "energy_above_hull_meV_per_atom": 34, "magnetic_order": "none"}, "notes_on_the_results": {"notes": ["The optical frequencies at Γ are without the shift of the longitudinal modes, which takes none above the highest.", "The zone's boundary is listed only where a wave doubles the cell. The softest mode there has 83% of its kinetic energy on Hf. Hf moves furthest.", "The spectrum has no gap wider than 6 cm⁻¹."]}, "run_times": {"this_property": ["r²SCAN single point, 169 runs: from 11 s (12 atoms, 64 k-points) to 41 s (24 atoms, 32 k-points) on 4 vCPUs (AMD EPYC), summing to 87 min.", "r²SCAN single point, 72 runs (48 atoms, 16 k-points): 11 to 57 s each on 16 vCPUs, summing to 24 min.", "r²SCAN DFPT permittivity and Born charges with their ground state (12 atoms, 72 k-points, further k-points of its own for the field's response): 1.8 min on 4 vCPUs (AMD EPYC 7R43).", "phonopy, phonon spectrum and thermal properties from given force constants (12 atoms): 8 s on 4 vCPUs (Intel Xeon).", "phonopy, phonon density of states from given force constants (12 atoms): 4 s on 4 vCPUs (Intel Xeon).", "phonopy, phonon dispersion from given force constants (12 atoms): 1 s on 4 vCPUs (Intel Xeon).", "Together these used 12 vCPU-hours."]}}